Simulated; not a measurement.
{"formula": "NaMn7O12", "space_group": "Im-3", "property": "plasma frequency and Fermi velocity", "method": {"name": "r²SCAN+U (U = 1.7 eV on Mn)", "program": "The DFT code and BoltzTraP2 26.3.1", "known_error": "In our tests on 28 metals, its plasma frequencies missed the measured ones by 13% in the median and were mostly too high, most of all in the magnets Fe and FeSn, at 1.7 and 2.6 times the measured."}, "notes": ["BoltzTraP2 interpolated the bands from 76 irreducible k-points. The sums over the Fermi surface are at 300 K, without spin–orbit coupling. The plasma frequency is Drude's, unscreened. All electrons are taken to have one mean free path λ, which isn't calculated. Correlations that make electrons heavier are left out.", "These figures depend on the U, and this method can leave a real Mott insulator metallic.", "These are the figures of the magnetic order that is given, and can change much with that order.", "The remaining notes are on the crystal's structure and ground state.", "The measured crystal that matches it was made under high pressure, and may be only metastable at normal pressure.", "r²SCAN+U can choose the wrong magnetic order, or give one to a crystal that really has none."], "caution": "The crystal's structure or ground state is in some doubt; see the notes after the results.", "values": {"plasma_frequency_eV": 2.63, "rms_fermi_velocity_1e5_m_per_s": 3.72, "resistivity_times_mean_free_path_1e-16_ohm_m2": 27.5, "spin_polarisation_of_current_percent": 100}, "structure": {"cell": {"a": 7.323}, "sites": [["Na", "2a", 0, 0, 0], ["Mn", "6b", 0, 0.5, 0.5], ["Mn", "8c", 0.25, 0.25, 0.25], ["O", "24g", 0, 0.1832, 0.3117]], "relaxed_in": "r²SCAN+U (U = 1.7 eV on Mn)", "starting_structure": "a measured one from the Crystallography Open Database"}, "ground_state": {"method": "r²SCAN+U", "program": "dft", "energy_above_hull_meV_per_atom": 9, "magnetic_order": "ferromagnetic", "kind_of_order_is_decided_in_this_method": false}, "notes_on_the_results": {"notes": ["The mean plasma frequency is 2.63 eV for the majority spin and 0.00 eV for the minority spin, which add in squares. In these sums the two spins have 0.19 and 0.00 states per eV and atom. With one relaxation time, the current's spin polarisation is 100%, in favour of the majority spin.", "The remaining notes are on the crystal's structure and ground state.", "The Mn ions lie on a symmetry axis and, by a rough count from the net moment, may have their d level partly filled, and no run started from a Jahn–Teller distortion that alternates from ion to ion. So r²SCAN+U could have missed a gap that needs such a distortion, or an order of the orbitals or charges.", "The ground state's Fermi level lies about 0.6 eV above a gap of about 0.5 eV, with 2 electrons between them for every 20 atoms.", "The crystal comes out as a metal with its U, which suits insulators: a U favours moments, and an order of charges or orbitals that would open a gap can be missed."]}, "run_times": {"this_property": ["r²SCAN+U single point with band energies, 3 runs (20 atoms, 8×8×8 k-mesh, spin-polarised): from 17 s (bands at 35 k-points) to 45 s (bands at 320 k-points) on 16 vCPUs (AMD EPYC), summing to 80 s.", "BoltzTraP2, band interpolation and Boltzmann transport, 2 runs (20 atoms, 5 bands): 2 s (35 irreducible k-points) and 3 s (76 irreducible k-points) on 4 vCPUs (Intel Xeon).", "Together these used 22 vCPU-minutes."]}}